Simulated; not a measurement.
{"formula": "Ba6Au2HI3", "space_group": "C2/m", "property": "relaxed structure and formation energy", "method": {"name": "r²SCAN+rVV10", "program": "dft"}, "notes": ["A learned potential took the relaxation's first steps, and DFT finished it. No distortion of lower symmetry was looked for, except any that an order of spins or orbitals brings, so the crystal may be unstable against one.", "The values with spin–orbit coupling rest on a further run, with no atom moved. All the others leave it out.", "The hull is built from a list of measured and predicted phases of these elements, in the same method. Most of those were relaxed by a learned potential and then loosely by DFT, which in a few left the potential's cell as it was.", "In our tests the cohesive energies of 22 transition metals missed by 0.4 eV per atom on average, and a compound carries its elements' errors in proportion.", "A label such as Ba1 counts that element's sites, in the structure's order.", "The formation energy is relative to bcc Ba, fcc Au, H₂ molecules and solid I₂.", "Our list of phases has no other structure of this formula, so none was compared."], "caution": "Some of these results are doubtful; see the notes after them.", "values": {"formation_energy_eV_per_atom": -1.129, "energy_above_hull_meV_per_atom": 44, "cohesive_energy_eV_per_atom": 3.44, "band_gap_eV": 0.0, "states_at_fermi_level_per_eV_per_atom": 0.11, "unenhanced_sommerfeld_coefficient_mJ_per_K2_per_mol_of_atoms": 0.25, "density_g_per_cm3": 5.71, "volume_Å3_per_atom": 38.75, "magnetic_order": "none", "formation_energy_with_spin_orbit_eV_per_atom": -1.128, "band_gap_with_spin_orbit_eV": 0.0, "states_at_fermi_level_with_spin_orbit_per_eV_per_atom": 0.13, "dimensions_of_bonding": 3, "is_polar": false, "nearest_neighbours_Å": {"Ba–H": 3.1, "Ba–Au": 3.2, "Ba–I": 3.64}, "neighbours": {"Ba1": "1 H at 3.12 Å, 2 Au at 3.20 Å (Au–Ba–Au 90°) and 3 I (2 at 3.65 and 1 at 3.71 Å) [BaHI₃, all to one side, with angles of 77, 78, 97 and 172°]", "Ba2": "1 H at 3.10 Å, 2 Au at 3.20 Å (Au–Ba–Au 91°) and 3 I (2 at 3.64 and 1 at 3.70 Å) [BaHI₃, all to one side, with angles of 76 to 171°]", "Au": "6 Ba at 3.20 Å [octahedron, angles 86 to 92°]", "H": "6 Ba (4 at 3.10 and 2 at 3.12 Å) [HBa₆ octahedron]", "I1": "6 Ba (4 at 3.64 and 2 at 3.71 Å) [IBa₆ octahedron, angles 74 to 106°]", "I2": "6 Ba (2 at 3.64, 2 at 3.65 and 2 at 3.70 Å) [IBa₆ octahedron, angles 74 to 104°]"}, "lowest_mixture_of_other_formulas": [{"formula": "Ba2AuI", "space_group": "R-3m", "share_of_atoms": 0.667, "formation_energy_eV_per_atom": -1.208, "structure_is_from": "OQMD"}, {"formula": "BaHI", "space_group": "P4/nmm", "share_of_atoms": 0.25, "formation_energy_eV_per_atom": -1.47, "structure_is_from": "the Materials Project"}, {"formula": "Ba", "share_of_atoms": 0.083}], "energy_above_that_mixture_meV_per_atom": 44}, "structure": {"cell": {"a": 7.866, "b": 13.619, "c": 9.068, "beta": 106.78}, "sites": [["Ba", "4i", 0.2555, 0, 0.7935], ["Ba", "8j", 0.23, 0.1618, 0.2044], ["Au", "4g", 0, 0.3337, 0], ["H", "2a", 0, 0, 0], ["I", "2d", 0, 0.5, 0.5], ["I", "4h", 0, 0.1693, 0.5]], "relaxed_in": "r²SCAN+rVV10", "before_relaxation": {"source": "a calculated one from the Alexandria database", "space_group": "C2/m", "cell": {"a": 8.03, "b": 13.897, "c": 9.216, "beta": 106.86}, "sites": [["Ba", "4i", 0.2568, 0, 0.7958], ["Ba", "8j", 0.2297, 0.1621, 0.2029], ["Au", "4g", 0, 0.3335, 0], ["H", "2a", 0, 0, 0], ["I", "2d", 0, 0.5, 0.5], ["I", "4h", 0, 0.1683, 0.5]]}}, "notes_on_the_results": {"notes": ["The states at the Fermi level are averaged over about 0.1 eV. Its bands overlap so little that this average may be what gives it most of them, so they and the Sommerfeld coefficient are only rough.", "Through its 1 H and 3 I, each Ba shares edges with 5 Ba, and corners with 10 Ba (Ba–H/I–Ba 78 to 180°). That count leaves out Au.", "No moments survive from a start with parallel spins.", "It has no gap, as the valence and conduction bands overlap, by at least 0.03 eV.", "With spin–orbit coupling it has no gap, as the valence and conduction bands overlap by at least 0.03 eV. Without it there is none, as they overlap by at least 0.03 eV. The two overlaps come from different k-points, so a change in them needn't all be the coupling's.", "Its bands, in r²SCAN+rVV10, touch or overlap only slightly, and that functional can close a real gap."], "on_the_method": {"known_error": "On compounds with a large volume per atom in our tests, it missed measured formation enthalpies by 0.06 eV per atom and volumes by 1.7% on average. Its competing phases and elements may have used any of our builds. Put on one zero, their energies agreed within 0.13 meV per atom in nine of ten, but about one magnetic run in fifty ended in another state."}}, "run_times": {"relaxation_and_ground_state": ["The learned potential PET-MAD, first guess at the structure, which DFT may not use (12 atoms): 11 s on 4 vCPUs (AMD EPYC).", "r²SCAN+rVV10 single point (12 atoms, 3×3×3 k-mesh, spin-polarised): 32 s on 4 vCPUs (Intel Xeon).", "r²SCAN+rVV10 single point, 3 runs (12 atoms): from 11 s (84 k-points, light settings) to 27 s (84 k-points, spin-polarised, light settings) on 16 vCPUs (Intel Xeon), summing to 53 s.", "r²SCAN+rVV10 relaxation, 2 runs (12 atoms): 20 s (45 k-points, 7 steps) and 31 s (192 k-points, 3 steps) on 16 vCPUs (Intel Xeon).", "r²SCAN+rVV10 single point with band energies, 3 runs (12 atoms, 100 k-points): from 20 s (bands at 25 k-points) to 30 s (bands at 160 k-points) on 16 vCPUs (Intel Xeon), summing to 73 s.", "r²SCAN+rVV10 single point with density of states (12 atoms, 45 k-points, 360-point k-mesh for the density of states): 30 s on 16 vCPUs (Intel Xeon).", "r²SCAN+rVV10+SOC single point with density of states (12 atoms, 45 k-points, 360-point k-mesh for the density of states): 20 min on 16 vCPUs (Intel Xeon).", "r²SCAN+rVV10+SOC single point with band energies (12 atoms, 45 k-points, bands at 7 k-points): 71 s on 16 vCPUs (Intel Xeon).", "Together these used 6.5 vCPU-hours."]}}